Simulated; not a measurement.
{"formula": "ErCd", "space_group": "Pm-3m", "property": "plasma frequency and Fermi velocity", "method": {"name": "r²SCAN", "program": "Our DFT code and BoltzTraP2 26.3.1", "known_error": "In our tests on 28 metals, its plasma frequencies missed the measured ones by 13% in the median and were mostly too high, most of all in the magnets Fe and FeSn, at 1.7 and 2.6 times the measured."}, "notes": ["BoltzTraP2 interpolated the bands from 168 irreducible k-points. The sums over the Fermi surface are at 300 K, without spin–orbit coupling. The plasma frequency is Drude's, unscreened. All electrons are taken to have one mean free path λ, which isn't calculated. Correlations that make electrons heavier are left out.", "The remaining notes are on the crystal's structure and ground state.", "Er is calculated as trivalent, with its 4f electrons held in the core, so their moment and levels are left out. Its PAW file is pslibrary's, regenerated with an added f projector that was set by agreement with VASP."], "structure": {"cell": {"a": 3.685}, "sites": [["Er", "1a", 0, 0, 0], ["Cd", "1b", 0.5, 0.5, 0.5]], "relaxed_in": "r²SCAN", "starting_structure": "a calculated one from the Materials Project"}, "values": {"plasma_frequency_eV": 4.68, "rms_fermi_velocity_1e5_m_per_s": 5.33, "resistivity_times_mean_free_path_1e-16_ohm_m2": 12.3}, "ground_state": {"method": "r²SCAN", "program": "our DFT code", "energy_above_hull_meV_per_atom": 0, "magnetic_order_without_4f_moments": "none"}, "run_times": {"this_property": ["Our DFT code, r²SCAN single point with band energies, 3 runs (2 atoms, 864 k-points): from 4 s (bands at 70 k-points) to 11 s (bands at 320 k-points) on 4 vCPUs (AMD EPYC), summing to 20 s.", "BoltzTraP2, band interpolation and Boltzmann transport, 2 runs (2 atoms, 3 bands): 6 s (70 irreducible k-points) and 6 s (168 irreducible k-points) on 4 vCPUs (AMD EPYC).", "Together these used 2.1 vCPU-minutes."]}}